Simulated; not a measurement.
{"formula": "C6H6Br2O3", "space_group": "C2/c", "property": "refractive index and optical absorption", "method": {"name": "r²SCAN+rVV10 by independent particles, moved to HSE06's gap, without excitons, local fields, phonons or spin–orbit coupling", "program": "dft", "known_error": "In our tests on three crystals of molecules or rare-gas atoms the refractive index was 6 to 9% too high, partly because their relaxed cells are denser than the measured ones."}, "notes": ["Local fields, which are strong in a molecule or a molecular ion, would lower the index most along its bonds, and can halve the birefringence, though they hardly changed a carbonate's.", "The onsets rest on HSE06's gap, which is too narrow in such crystals, and leave out excitons, which lower a real edge and so take back much of that error, or reverse it. In our two tests, that gap lay 0.3 and 0.4 eV above the measured edge of absorption.", "Coordinates of k are in the reciprocal axes of the conventional cell.", "The remaining notes are on the crystal's structure and ground state.", "In a crystal of molecules, the gap in r²SCAN+rVV10 was typically 35 to 45% narrower than by G₀W₀ in our tests."], "structure": {"cell": {"a": 25.817, "b": 4.399, "c": 16.499, "beta": 119.81}, "sites": [["C", "8f", 0.0687, 0.1747, 0.4888], ["C", "8f", 0.0898, 0.2497, 0.4282], ["C", "8f", 0.0996, 0.0292, 0.0619], ["C", "8f", 0.1423, 0.1124, 0.4417], ["C", "8f", 0.1515, 0.1652, 0.0731], ["C", "8f", 0.1727, 0.0949, 0.0131], ["H", "8f", 0.0225, 0.5099, 0.3516], ["H", "8f", 0.028, 0.2777, 0.4798], ["H", "8f", 0.0688, 0.4166, 0.7489], ["H", "8f", 0.067, 0.4274, 0.1635], ["H", "8f", 0.0669, 0.09, 0.6419], ["H", "8f", 0.2135, 0.199, 0.0232], ["O", "8f", 0.0503, 0.4, 0.6812], ["O", "8f", 0.0612, 0.4502, 0.3577], ["O", "8f", 0.0801, 0.0959, 0.1227], ["Br", "8f", 0.1722, 0.2081, 0.3608], ["Br", "8f", 0.196, 0.4321, 0.1741]], "relaxed_in": "r²SCAN+rVV10", "starting_structure": "a measured one from the Crystallography Open Database"}, "values": {"refractive_index_at_long_wavelengths": 1.78, "electronic_permittivity": 3.19, "refractive_index_at_589_nm": 1.83, "refractive_index_at_589_nm_by_polarisation": {"along b": 1.75, "at 45° from a": 1.78, "at 15° from c": 1.96}, "birefringence_at_long_wavelengths": 0.185, "birefringence_at_589_nm": 0.206, "abbe_number": 23, "onset_of_direct_absorption_at_1_per_μm_eV": 4.59, "onset_above_band_gap_eV": 0.51, "onset_of_direct_absorption_at_10_per_μm_eV": 4.64, "direct_absorption_at_589_nm_per_μm": 0, "efficiency_of_an_ideal_solar_cell_0.5_μm_thick_by_direct_absorption_percent": 0.0}, "ground_state": {"method": "r²SCAN+rVV10", "program": "dft", "energy_above_hull_meV_per_atom": 215, "magnetic_order": "none"}, "notes_on_the_results": {"notes": ["Every transition is moved up by 0.83 eV, which makes the least direct gap 4.59 eV, as in HSE06. The band gap in HSE06 is 4.08 eV, and without phonons nothing is absorbed between the two.", "The transition across r²SCAN+rVV10's least direct gap, at the zone-boundary point k = (0.5, 0.5, 0), is weak: its Kane energy 2|p|²/m is 0.43 eV, as a mean over polarisations. That is summed over the 2 transitions within about 0.03 eV of the lowest. The first transition at that point whose mean Kane energy is 1 eV or more lies 0.28 eV higher. But absorption is strong just above that gap, so the transition across the least direct gap doesn't describe the edge.", "The polarisations' onsets lie close together: their spread, from where one reaches 1 per μm to where all do, is 0.03 eV.", "Up to 12 eV, the mean ε₂, smoothed by 0.1 eV, has 5 peaks, of which the lowest in energy and the most prominent are 4.0 at 4.8 eV, 4.0 at 6.3 eV, 1.7 at 8.2 eV and 2.9 at 10.0 eV.", "The remaining notes are on the crystal's structure and ground state.", "Its volume ends 7% smaller than in the measured structure from which it began. The calculation leaves out thermal and zero-point expansion."]}, "run_times": {"this_property": ["HSE06 single point with band energies (68 atoms, 12 k-points, bands at 3 k-points): 50 s on 32 vCPUs (Intel Xeon).", "r²SCAN+rVV10 single point with independent-particle optics (68 atoms, 40 k-points, 20-point k-mesh for the optics, 307 bands, k·p interpolation between the k-points): 2.3 min on 16 vCPUs (Intel Xeon).", "r²SCAN+rVV10 single point with independent-particle optics (68 atoms, 40 k-points, 1 k-point for the optics, 109 empty bands): 68 s on 16 vCPUs (Intel Xeon).", "Together these used 81 vCPU-minutes."]}}